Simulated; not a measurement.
{"series": "O K edges: oxygen vacancies in amorphous In–Ga oxides", "what_changes": "Ga's share of the cations, and the rate of cooling where the members' names differ in it", "about": "These values are gathered from the members' own records, and the series may have further members that aren't given here. A pair of members is compared in the methods that have both. The methods disagree on it if two put it in opposite orders, each by more than any stated margin, and it's otherwise too close to tell if one is within that margin. Signs are counted likewise. A percentage is null where the mean size is within the margin. Agreement between methods doesn't show that they're right.", "quantities": [{"quantity": "the mean over a film of the change from the perfect film in the edge of the most changed O within 4 Å at charge +2, in eV", "methods_and_checks": ["Plane-wave PAW DFT in VASP 6.6.1, with the potentials In_d, Ga_d_GW, Zn, O and H, at 450 eV, in a periodic amorphous cell of about 72 metal atoms, made self-consistent at the one k-point (¼, ¼, ¼). Each run begins with a rough one in PBEsol, which in a charged cell gives a BRMIX warning, as it starts from neutral atoms. Every run is a single point at a structure that r²SCAN relaxed in our DFT code, in a cell that a learned potential had quenched. A defect's structure is a minimum from a search about one site. It needn't be the lowest there, nor its charge the stable one. The cell has one defect for about 100 O, and a uniform background cancels any charge. Its O are matched to the perfect film's by the least movement, which also names any vacant site, and a distance from the defect is from the nearest of that site and its H. The O K edge is the absorption of X-rays by one O's 1s electron, in the dipole approximation, as the mean of three polarisations. The cell is made self-consistent, without spin, with a whole 1s electron or half of one taken from that O and from the cell, in the meta-GGA r²SCAN or LAK. With that density held, the empty levels are found at four special k-points. A line's energy is its level, plus the cost in total energy of the whole hole in the same functional, plus one constant for each method, which puts crystalline ZnO's highest peak at 537.6 eV, the median of seven published spectra, which span 1.1 eV. Lines are Gaussians, 1 eV wide at half height, and there are no vibrations or excitations of a second electron. Everything is for 528 to 548 eV. The edge is where the cross-section first reaches 0.25 Mb, the mean energy is weighted by it, and a peak is a maximum that stands out by 3% of the highest. An initial-state shift is the depth of r²SCAN's 1s level with no hole, less the mean in the perfect cell. For that, the levels of the half of the atoms that lie furthest from the defect are aligned with the perfect cell's. The O is the hydroxyl's, or at a vacancy the one within 4 Å whose level the vacancy changes most, up or down. It's compared with the O at the same site of the perfect film. A film's spectrum would be the mean over all its O. In, Ga and Zn count as bonded to O within 2.65, 2.35 and 2.5 Å, and to H within 2.45, 2.2 and 2.25, and H to O within 1.3. At three sites in r²SCAN with a whole hole, a 3×3×3 mesh in place of the four k-points changed the cross-section by 1% on average, and moved the edge and peaks by at most 0.1 eV, though a faint peak can come or go. No larger cell was tried, and no second code has repeated a spectrum. Six measured peaks of crystalline β-Ga₂O₃, In₂O₃ and Mg(OH)₂ were compared with our nearest ones. On the scale that we had fixed beforehand, from the highest peaks of ZnO and MgO, r²SCAN's with a whole hole were 1.0 eV off on average, or 30% of the peaks' spacing, which misses our bar of 15%. That matched different peaks of MgO, so after seeing the spectra we set the scale here on ZnO alone. On it the miss is 0.5 eV (15%) with a whole hole in either functional, which is no fresh test. Half a hole does as well on the oxides, but gives no separate first peak in the hydroxide. The heights weren't checked, and we found no measured spectrum of a film like these or of a defect. Sites with no such form, which can be most of them, give no value. Two sites that lead to one form count once, and a quantity is over those that have it in all its methods. The methods share their atoms, so they can agree on a difference that is only the sample's scatter."], "members": [{"member": "In:Ga:Zn = 1:0:0, cooled at 30 K/ps", "note": "Over 29 values, with a standard error of about 0.05. In 10, the form leaves a lasting rearrangement of the film. In 1, the form relaxes to another structure in HSE06. In 2, the form lies over another that a wider search found at its site.", "r²SCAN, whole hole": -0.19, "r²SCAN, half a hole": -0.21, "LAK, whole hole": -0.23}, {"member": "In:Ga:Zn = 3:1:0, cooled at 10 K/ps", "note": "Over 35 values, with a standard error of about 0.05. In 14, the form leaves a lasting rearrangement of the film. In 8, the form lies over another that a wider search found at its site. In 2, the form relaxes to another structure in HSE06.", "r²SCAN, whole hole": -0.14, "r²SCAN, half a hole": -0.17, "LAK, whole hole": -0.18}, {"member": "In:Ga:Zn = 2:1:0, cooled at 10 K/ps", "note": "Over 35 values, with a standard error of about 0.08. In 12, the form leaves a lasting rearrangement of the film. In 2, the form relaxes to another structure in HSE06. In 9, the form lies over another that a wider search found at its site.", "r²SCAN, whole hole": -0.1, "r²SCAN, half a hole": -0.12, "LAK, whole hole": -0.15}, {"member": "In:Ga:Zn = 1:1:0, cooled at 10 K/ps", "note": "Over 38 values, with a standard error of about 0.08. In 12, the form leaves a lasting rearrangement of the film. In 12, the form lies over another that a wider search found at its site. In 1, the form relaxes to another structure in HSE06.", "r²SCAN, whole hole": -0.01, "r²SCAN, half a hole": -0.05, "LAK, whole hole": -0.05}, {"member": "In:Ga:Zn = 1:2:0, cooled at 10 K/ps", "note": "Over 37 values, with a standard error of about 0.09. In 16, the form leaves a lasting rearrangement of the film. In 12, the form lies over another that a wider search found at its site.", "r²SCAN, whole hole": -0.02, "r²SCAN, half a hole": -0.03, "LAK, whole hole": -0.06}, {"member": "In:Ga:Zn = 1:5:0, cooled at 10 K/ps", "note": "Over 38 values, with a standard error of about 0.12. In 9, the form lies over another that a wider search found at its site. In 20, the form leaves a lasting rearrangement of the film. In 2, the form relaxes to another structure in HSE06.", "r²SCAN, whole hole": -0.07, "r²SCAN, half a hole": -0.12, "LAK, whole hole": -0.11}, {"member": "In:Ga:Zn = 0:1:0, cooled at 10 K/ps", "note": "Over 39 values, with a standard error of about 0.10. In 10, the form lies over another that a wider search found at its site. In 15, the form leaves a lasting rearrangement of the film. In 2, the form relaxes to another structure in HSE06.", "r²SCAN, whole hole": -0.01, "r²SCAN, half a hole": -0.06, "LAK, whole hole": -0.04}], "agreement": {"margin": 0.17, "all methods": {"on_each_member's_sign": {"agree": 1, "disagree": 0, "too_close_to_tell": 6}, "on_each_pair's_order": {"agree": 0, "disagree": 0, "too_close_to_tell": 21}}, "r²SCAN, half a hole against r²SCAN, whole hole": {"on_each_member's_sign": {"agree": 1, "disagree": 0, "too_close_to_tell": 6}, "on_each_pair's_order": {"agree": 0, "disagree": 0, "too_close_to_tell": 21}, "mean_difference": -0.0314, "mean_absolute_difference_as_percent_of_the_mean_size": null, "mean_absolute_difference_in_changes_between_members_as_percent_of_their_mean_size": null}, "LAK, whole hole against r²SCAN, whole hole": {"on_each_member's_sign": {"agree": 1, "disagree": 0, "too_close_to_tell": 6}, "on_each_pair's_order": {"agree": 2, "disagree": 0, "too_close_to_tell": 19}, "mean_difference": -0.04, "mean_absolute_difference_as_percent_of_the_mean_size": null, "mean_absolute_difference_in_changes_between_members_as_percent_of_their_mean_size": null}}}, {"quantity": "the mean over a film of the change from the perfect film in the edge of the most changed O within 4 Å at charge 0, in eV", "methods_and_checks": ["Plane-wave PAW DFT in VASP 6.6.1, with the potentials In_d, Ga_d_GW, Zn, O and H, at 450 eV, in a periodic amorphous cell of about 72 metal atoms, made self-consistent at the one k-point (¼, ¼, ¼). Each run begins with a rough one in PBEsol, which in a charged cell gives a BRMIX warning, as it starts from neutral atoms. Every run is a single point at a structure that r²SCAN relaxed in our DFT code, in a cell that a learned potential had quenched. A defect's structure is a minimum from a search about one site. It needn't be the lowest there, nor its charge the stable one. The cell has one defect for about 100 O, and a uniform background cancels any charge. Its O are matched to the perfect film's by the least movement, which also names any vacant site, and a distance from the defect is from the nearest of that site and its H. The O K edge is the absorption of X-rays by one O's 1s electron, in the dipole approximation, as the mean of three polarisations. The cell is made self-consistent, without spin, with a whole 1s electron or half of one taken from that O and from the cell, in the meta-GGA r²SCAN or LAK. With that density held, the empty levels are found at four special k-points. A line's energy is its level, plus the cost in total energy of the whole hole in the same functional, plus one constant for each method, which puts crystalline ZnO's highest peak at 537.6 eV, the median of seven published spectra, which span 1.1 eV. Lines are Gaussians, 1 eV wide at half height, and there are no vibrations or excitations of a second electron. Everything is for 528 to 548 eV. The edge is where the cross-section first reaches 0.25 Mb, the mean energy is weighted by it, and a peak is a maximum that stands out by 3% of the highest. An initial-state shift is the depth of r²SCAN's 1s level with no hole, less the mean in the perfect cell. For that, the levels of the half of the atoms that lie furthest from the defect are aligned with the perfect cell's. The O is the hydroxyl's, or at a vacancy the one within 4 Å whose level the vacancy changes most, up or down. It's compared with the O at the same site of the perfect film. A film's spectrum would be the mean over all its O. In, Ga and Zn count as bonded to O within 2.65, 2.35 and 2.5 Å, and to H within 2.45, 2.2 and 2.25, and H to O within 1.3. At three sites in r²SCAN with a whole hole, a 3×3×3 mesh in place of the four k-points changed the cross-section by 1% on average, and moved the edge and peaks by at most 0.1 eV, though a faint peak can come or go. No larger cell was tried, and no second code has repeated a spectrum. Six measured peaks of crystalline β-Ga₂O₃, In₂O₃ and Mg(OH)₂ were compared with our nearest ones. On the scale that we had fixed beforehand, from the highest peaks of ZnO and MgO, r²SCAN's with a whole hole were 1.0 eV off on average, or 30% of the peaks' spacing, which misses our bar of 15%. That matched different peaks of MgO, so after seeing the spectra we set the scale here on ZnO alone. On it the miss is 0.5 eV (15%) with a whole hole in either functional, which is no fresh test. Half a hole does as well on the oxides, but gives no separate first peak in the hydroxide. The heights weren't checked, and we found no measured spectrum of a film like these or of a defect. Sites with no such form, which can be most of them, give no value. Two sites that lead to one form count once, and a quantity is over those that have it in all its methods. The methods share their atoms, so they can agree on a difference that is only the sample's scatter."], "members": [{"member": "In:Ga:Zn = 1:0:0, cooled at 30 K/ps", "note": "Over 21 values, with a standard error of about 0.07. In 15, the form is shallow in r²SCAN, and may ionise in a larger cell. In 5, the form relaxes to another structure in HSE06. In 4, the form leaves a lasting rearrangement of the film.", "r²SCAN, whole hole": -0.29, "r²SCAN, half a hole": -0.4, "LAK, whole hole": -0.31}, {"member": "In:Ga:Zn = 3:1:0, cooled at 10 K/ps", "note": "Over 28 values, with a standard error of about 0.07. In 12, the form is shallow in r²SCAN, and may ionise in a larger cell. In 2, the form leaves a lasting rearrangement of the film. In 2, the form relaxes to another structure in HSE06.", "r²SCAN, whole hole": -0.31, "r²SCAN, half a hole": -0.43, "LAK, whole hole": -0.33}, {"member": "In:Ga:Zn = 2:1:0, cooled at 10 K/ps", "note": "Over 29 values, with a standard error of about 0.07. In 5, the form leaves a lasting rearrangement of the film. In 8, the form is shallow in r²SCAN, and may ionise in a larger cell. In 2, the form relaxes to another structure in HSE06.", "r²SCAN, whole hole": -0.2, "r²SCAN, half a hole": -0.3, "LAK, whole hole": -0.22}, {"member": "In:Ga:Zn = 1:1:0, cooled at 10 K/ps", "note": "Over 32 values, with a standard error of about 0.06. In 1, the form is shallow in r²SCAN, and may ionise in a larger cell. In 4, the form leaves a lasting rearrangement of the film. In 1, the form relaxes to another structure in HSE06.", "r²SCAN, whole hole": -0.3, "r²SCAN, half a hole": -0.4, "LAK, whole hole": -0.32}, {"member": "In:Ga:Zn = 1:2:0, cooled at 10 K/ps", "note": "Over 33 values, with a standard error of about 0.06. In 4, the form leaves a lasting rearrangement of the film. In 1, the form is shallow in r²SCAN, and may ionise in a larger cell.", "r²SCAN, whole hole": -0.26, "r²SCAN, half a hole": -0.32, "LAK, whole hole": -0.27}, {"member": "In:Ga:Zn = 1:5:0, cooled at 10 K/ps", "note": "Over 32 values, with a standard error of about 0.08. In 6, the form leaves a lasting rearrangement of the film.", "r²SCAN, whole hole": -0.39, "r²SCAN, half a hole": -0.48, "LAK, whole hole": -0.39}, {"member": "In:Ga:Zn = 0:1:0, cooled at 10 K/ps", "note": "Over 33 values, with a standard error of about 0.08. In 6, the form leaves a lasting rearrangement of the film. In 1, the form lies over another that a wider search found at its site.", "r²SCAN, whole hole": -0.35, "r²SCAN, half a hole": -0.41, "LAK, whole hole": -0.36}], "agreement": {"margin": 0.11, "all methods": {"on_each_member's_sign": {"agree": 7, "disagree": 0}, "on_each_pair's_order": {"agree": 2, "disagree": 0, "too_close_to_tell": 19}}, "r²SCAN, half a hole against r²SCAN, whole hole": {"on_each_member's_sign": {"agree": 7, "disagree": 0}, "on_each_pair's_order": {"agree": 2, "disagree": 0, "too_close_to_tell": 19}, "mean_difference": -0.0914, "mean_absolute_difference_as_percent_of_the_mean_size": 30.5, "mean_absolute_difference_in_changes_between_members_as_percent_of_their_mean_size": null}, "LAK, whole hole against r²SCAN, whole hole": {"on_each_member's_sign": {"agree": 7, "disagree": 0}, "on_each_pair's_order": {"agree": 3, "disagree": 0, "too_close_to_tell": 18}, "mean_difference": -0.0143, "mean_absolute_difference_as_percent_of_the_mean_size": 4.8, "mean_absolute_difference_in_changes_between_members_as_percent_of_their_mean_size": null}}}, {"quantity": "the mean over a film of the change from the perfect film in the mean energy of the most changed O within 4 Å at charge +2, in eV", "methods_and_checks": ["Plane-wave PAW DFT in VASP 6.6.1, with the potentials In_d, Ga_d_GW, Zn, O and H, at 450 eV, in a periodic amorphous cell of about 72 metal atoms, made self-consistent at the one k-point (¼, ¼, ¼). Each run begins with a rough one in PBEsol, which in a charged cell gives a BRMIX warning, as it starts from neutral atoms. Every run is a single point at a structure that r²SCAN relaxed in our DFT code, in a cell that a learned potential had quenched. A defect's structure is a minimum from a search about one site. It needn't be the lowest there, nor its charge the stable one. The cell has one defect for about 100 O, and a uniform background cancels any charge. Its O are matched to the perfect film's by the least movement, which also names any vacant site, and a distance from the defect is from the nearest of that site and its H. The O K edge is the absorption of X-rays by one O's 1s electron, in the dipole approximation, as the mean of three polarisations. The cell is made self-consistent, without spin, with a whole 1s electron or half of one taken from that O and from the cell, in the meta-GGA r²SCAN or LAK. With that density held, the empty levels are found at four special k-points. A line's energy is its level, plus the cost in total energy of the whole hole in the same functional, plus one constant for each method, which puts crystalline ZnO's highest peak at 537.6 eV, the median of seven published spectra, which span 1.1 eV. Lines are Gaussians, 1 eV wide at half height, and there are no vibrations or excitations of a second electron. Everything is for 528 to 548 eV. The edge is where the cross-section first reaches 0.25 Mb, the mean energy is weighted by it, and a peak is a maximum that stands out by 3% of the highest. An initial-state shift is the depth of r²SCAN's 1s level with no hole, less the mean in the perfect cell. For that, the levels of the half of the atoms that lie furthest from the defect are aligned with the perfect cell's. The O is the hydroxyl's, or at a vacancy the one within 4 Å whose level the vacancy changes most, up or down. It's compared with the O at the same site of the perfect film. A film's spectrum would be the mean over all its O. In, Ga and Zn count as bonded to O within 2.65, 2.35 and 2.5 Å, and to H within 2.45, 2.2 and 2.25, and H to O within 1.3. At three sites in r²SCAN with a whole hole, a 3×3×3 mesh in place of the four k-points changed the cross-section by 1% on average, and moved the edge and peaks by at most 0.1 eV, though a faint peak can come or go. No larger cell was tried, and no second code has repeated a spectrum. Six measured peaks of crystalline β-Ga₂O₃, In₂O₃ and Mg(OH)₂ were compared with our nearest ones. On the scale that we had fixed beforehand, from the highest peaks of ZnO and MgO, r²SCAN's with a whole hole were 1.0 eV off on average, or 30% of the peaks' spacing, which misses our bar of 15%. That matched different peaks of MgO, so after seeing the spectra we set the scale here on ZnO alone. On it the miss is 0.5 eV (15%) with a whole hole in either functional, which is no fresh test. Half a hole does as well on the oxides, but gives no separate first peak in the hydroxide. The heights weren't checked, and we found no measured spectrum of a film like these or of a defect. Sites with no such form, which can be most of them, give no value. Two sites that lead to one form count once, and a quantity is over those that have it in all its methods. The methods share their atoms, so they can agree on a difference that is only the sample's scatter."], "members": [{"member": "In:Ga:Zn = 1:0:0, cooled at 30 K/ps", "note": "Over 29 values, with a standard error of about 0.04. In 10, the form leaves a lasting rearrangement of the film. In 1, the form relaxes to another structure in HSE06. In 2, the form lies over another that a wider search found at its site.", "r²SCAN, whole hole": -0.05, "r²SCAN, half a hole": -0.12, "LAK, whole hole": -0.08}, {"member": "In:Ga:Zn = 3:1:0, cooled at 10 K/ps", "note": "Over 35 values, with a standard error of about 0.04. In 14, the form leaves a lasting rearrangement of the film. In 8, the form lies over another that a wider search found at its site. In 2, the form relaxes to another structure in HSE06.", "r²SCAN, whole hole": -0.1, "r²SCAN, half a hole": -0.15, "LAK, whole hole": -0.11}, {"member": "In:Ga:Zn = 2:1:0, cooled at 10 K/ps", "note": "Over 35 values, with a standard error of about 0.05. In 12, the form leaves a lasting rearrangement of the film. In 2, the form relaxes to another structure in HSE06. In 9, the form lies over another that a wider search found at its site.", "r²SCAN, whole hole": -0.12, "r²SCAN, half a hole": -0.17, "LAK, whole hole": -0.14}, {"member": "In:Ga:Zn = 1:1:0, cooled at 10 K/ps", "note": "Over 38 values, with a standard error of about 0.04. In 12, the form leaves a lasting rearrangement of the film. In 12, the form lies over another that a wider search found at its site. In 1, the form relaxes to another structure in HSE06.", "r²SCAN, whole hole": -0.06, "r²SCAN, half a hole": -0.09, "LAK, whole hole": -0.08}, {"member": "In:Ga:Zn = 1:2:0, cooled at 10 K/ps", "note": "Over 37 values, with a standard error of about 0.05. In 16, the form leaves a lasting rearrangement of the film. In 12, the form lies over another that a wider search found at its site.", "r²SCAN, whole hole": -0.11, "r²SCAN, half a hole": -0.15, "LAK, whole hole": -0.13}, {"member": "In:Ga:Zn = 1:5:0, cooled at 10 K/ps", "note": "Over 38 values, with a standard error of about 0.04. In 9, the form lies over another that a wider search found at its site. In 20, the form leaves a lasting rearrangement of the film. In 2, the form relaxes to another structure in HSE06.", "r²SCAN, whole hole": -0.25, "r²SCAN, half a hole": -0.28, "LAK, whole hole": -0.28}, {"member": "In:Ga:Zn = 0:1:0, cooled at 10 K/ps", "note": "Over 39 values, with a standard error of about 0.05. In 10, the form lies over another that a wider search found at its site. In 15, the form leaves a lasting rearrangement of the film. In 2, the form relaxes to another structure in HSE06.", "r²SCAN, whole hole": -0.18, "r²SCAN, half a hole": -0.19, "LAK, whole hole": -0.19}], "agreement": {"margin": 0.08, "all methods": {"on_each_member's_sign": {"agree": 5, "disagree": 0, "too_close_to_tell": 2}, "on_each_pair's_order": {"agree": 6, "disagree": 0, "too_close_to_tell": 15}}, "r²SCAN, half a hole against r²SCAN, whole hole": {"on_each_member's_sign": {"agree": 5, "disagree": 0, "too_close_to_tell": 2}, "on_each_pair's_order": {"agree": 6, "disagree": 0, "too_close_to_tell": 15}, "mean_difference": -0.04, "mean_absolute_difference_as_percent_of_the_mean_size": 32.2, "mean_absolute_difference_in_changes_between_members_as_percent_of_their_mean_size": 27.9}, "LAK, whole hole against r²SCAN, whole hole": {"on_each_member's_sign": {"agree": 5, "disagree": 0, "too_close_to_tell": 2}, "on_each_pair's_order": {"agree": 7, "disagree": 0, "too_close_to_tell": 14}, "mean_difference": -0.02, "mean_absolute_difference_as_percent_of_the_mean_size": 16.1, "mean_absolute_difference_in_changes_between_members_as_percent_of_their_mean_size": 11.6}}}, {"quantity": "the mean over a film of the change from the perfect film in the mean energy of the most changed O within 4 Å at charge 0, in eV", "methods_and_checks": ["Plane-wave PAW DFT in VASP 6.6.1, with the potentials In_d, Ga_d_GW, Zn, O and H, at 450 eV, in a periodic amorphous cell of about 72 metal atoms, made self-consistent at the one k-point (¼, ¼, ¼). Each run begins with a rough one in PBEsol, which in a charged cell gives a BRMIX warning, as it starts from neutral atoms. Every run is a single point at a structure that r²SCAN relaxed in our DFT code, in a cell that a learned potential had quenched. A defect's structure is a minimum from a search about one site. It needn't be the lowest there, nor its charge the stable one. The cell has one defect for about 100 O, and a uniform background cancels any charge. Its O are matched to the perfect film's by the least movement, which also names any vacant site, and a distance from the defect is from the nearest of that site and its H. The O K edge is the absorption of X-rays by one O's 1s electron, in the dipole approximation, as the mean of three polarisations. The cell is made self-consistent, without spin, with a whole 1s electron or half of one taken from that O and from the cell, in the meta-GGA r²SCAN or LAK. With that density held, the empty levels are found at four special k-points. A line's energy is its level, plus the cost in total energy of the whole hole in the same functional, plus one constant for each method, which puts crystalline ZnO's highest peak at 537.6 eV, the median of seven published spectra, which span 1.1 eV. Lines are Gaussians, 1 eV wide at half height, and there are no vibrations or excitations of a second electron. Everything is for 528 to 548 eV. The edge is where the cross-section first reaches 0.25 Mb, the mean energy is weighted by it, and a peak is a maximum that stands out by 3% of the highest. An initial-state shift is the depth of r²SCAN's 1s level with no hole, less the mean in the perfect cell. For that, the levels of the half of the atoms that lie furthest from the defect are aligned with the perfect cell's. The O is the hydroxyl's, or at a vacancy the one within 4 Å whose level the vacancy changes most, up or down. It's compared with the O at the same site of the perfect film. A film's spectrum would be the mean over all its O. In, Ga and Zn count as bonded to O within 2.65, 2.35 and 2.5 Å, and to H within 2.45, 2.2 and 2.25, and H to O within 1.3. At three sites in r²SCAN with a whole hole, a 3×3×3 mesh in place of the four k-points changed the cross-section by 1% on average, and moved the edge and peaks by at most 0.1 eV, though a faint peak can come or go. No larger cell was tried, and no second code has repeated a spectrum. Six measured peaks of crystalline β-Ga₂O₃, In₂O₃ and Mg(OH)₂ were compared with our nearest ones. On the scale that we had fixed beforehand, from the highest peaks of ZnO and MgO, r²SCAN's with a whole hole were 1.0 eV off on average, or 30% of the peaks' spacing, which misses our bar of 15%. That matched different peaks of MgO, so after seeing the spectra we set the scale here on ZnO alone. On it the miss is 0.5 eV (15%) with a whole hole in either functional, which is no fresh test. Half a hole does as well on the oxides, but gives no separate first peak in the hydroxide. The heights weren't checked, and we found no measured spectrum of a film like these or of a defect. Sites with no such form, which can be most of them, give no value. Two sites that lead to one form count once, and a quantity is over those that have it in all its methods. The methods share their atoms, so they can agree on a difference that is only the sample's scatter."], "members": [{"member": "In:Ga:Zn = 1:0:0, cooled at 30 K/ps", "note": "Over 21 values, with a standard error of about 0.05. In 15, the form is shallow in r²SCAN, and may ionise in a larger cell. In 5, the form relaxes to another structure in HSE06. In 4, the form leaves a lasting rearrangement of the film.", "r²SCAN, whole hole": -0.04, "r²SCAN, half a hole": -0.17, "LAK, whole hole": -0.04}, {"member": "In:Ga:Zn = 3:1:0, cooled at 10 K/ps", "note": "Over 28 values, with a standard error of about 0.03. In 12, the form is shallow in r²SCAN, and may ionise in a larger cell. In 2, the form leaves a lasting rearrangement of the film. In 2, the form relaxes to another structure in HSE06.", "r²SCAN, whole hole": -0.05, "r²SCAN, half a hole": -0.15, "LAK, whole hole": -0.05}, {"member": "In:Ga:Zn = 2:1:0, cooled at 10 K/ps", "note": "Over 29 values, with a standard error of about 0.03. In 5, the form leaves a lasting rearrangement of the film. In 8, the form is shallow in r²SCAN, and may ionise in a larger cell. In 2, the form relaxes to another structure in HSE06.", "r²SCAN, whole hole": -0.08, "r²SCAN, half a hole": -0.17, "LAK, whole hole": -0.08}, {"member": "In:Ga:Zn = 1:1:0, cooled at 10 K/ps", "note": "Over 32 values, with a standard error of about 0.04. In 1, the form is shallow in r²SCAN, and may ionise in a larger cell. In 4, the form leaves a lasting rearrangement of the film. In 1, the form relaxes to another structure in HSE06.", "r²SCAN, whole hole": -0.07, "r²SCAN, half a hole": -0.17, "LAK, whole hole": -0.07}, {"member": "In:Ga:Zn = 1:2:0, cooled at 10 K/ps", "note": "Over 33 values, with a standard error of about 0.04. In 4, the form leaves a lasting rearrangement of the film. In 1, the form is shallow in r²SCAN, and may ionise in a larger cell.", "r²SCAN, whole hole": -0.04, "r²SCAN, half a hole": -0.11, "LAK, whole hole": -0.05}, {"member": "In:Ga:Zn = 1:5:0, cooled at 10 K/ps", "note": "Over 32 values, with a standard error of about 0.05. In 6, the form leaves a lasting rearrangement of the film.", "r²SCAN, whole hole": -0.02, "r²SCAN, half a hole": -0.1, "LAK, whole hole": -0.02}, {"member": "In:Ga:Zn = 0:1:0, cooled at 10 K/ps", "note": "Over 33 values, with a standard error of about 0.04. In 6, the form leaves a lasting rearrangement of the film. In 1, the form lies over another that a wider search found at its site.", "r²SCAN, whole hole": -0.1, "r²SCAN, half a hole": -0.18, "LAK, whole hole": -0.11}], "agreement": {"margin": 0.07, "all methods": {"on_each_member's_sign": {"agree": 2, "disagree": 0, "too_close_to_tell": 5}, "on_each_pair's_order": {"agree": 1, "disagree": 0, "too_close_to_tell": 20}}, "r²SCAN, half a hole against r²SCAN, whole hole": {"on_each_member's_sign": {"agree": 2, "disagree": 0, "too_close_to_tell": 5}, "on_each_pair's_order": {"agree": 1, "disagree": 0, "too_close_to_tell": 20}, "mean_difference": -0.0929, "mean_absolute_difference_as_percent_of_the_mean_size": null, "mean_absolute_difference_in_changes_between_members_as_percent_of_their_mean_size": null}, "LAK, whole hole against r²SCAN, whole hole": {"on_each_member's_sign": {"agree": 2, "disagree": 0, "too_close_to_tell": 5}, "on_each_pair's_order": {"agree": 1, "disagree": 0, "too_close_to_tell": 20}, "mean_difference": -0.00286, "mean_absolute_difference_as_percent_of_the_mean_size": null, "mean_absolute_difference_in_changes_between_members_as_percent_of_their_mean_size": null}}}, {"quantity": "the mean over a film of the edge of the most changed O within 4 Å at charge +2, in eV", "methods_and_checks": ["Plane-wave PAW DFT in VASP 6.6.1, with the potentials In_d, Ga_d_GW, Zn, O and H, at 450 eV, in a periodic amorphous cell of about 72 metal atoms, made self-consistent at the one k-point (¼, ¼, ¼). Each run begins with a rough one in PBEsol, which in a charged cell gives a BRMIX warning, as it starts from neutral atoms. Every run is a single point at a structure that r²SCAN relaxed in our DFT code, in a cell that a learned potential had quenched. A defect's structure is a minimum from a search about one site. It needn't be the lowest there, nor its charge the stable one. The cell has one defect for about 100 O, and a uniform background cancels any charge. Its O are matched to the perfect film's by the least movement, which also names any vacant site, and a distance from the defect is from the nearest of that site and its H. The O K edge is the absorption of X-rays by one O's 1s electron, in the dipole approximation, as the mean of three polarisations. The cell is made self-consistent, without spin, with a whole 1s electron or half of one taken from that O and from the cell, in the meta-GGA r²SCAN or LAK. With that density held, the empty levels are found at four special k-points. A line's energy is its level, plus the cost in total energy of the whole hole in the same functional, plus one constant for each method, which puts crystalline ZnO's highest peak at 537.6 eV, the median of seven published spectra, which span 1.1 eV. Lines are Gaussians, 1 eV wide at half height, and there are no vibrations or excitations of a second electron. Everything is for 528 to 548 eV. The edge is where the cross-section first reaches 0.25 Mb, the mean energy is weighted by it, and a peak is a maximum that stands out by 3% of the highest. An initial-state shift is the depth of r²SCAN's 1s level with no hole, less the mean in the perfect cell. For that, the levels of the half of the atoms that lie furthest from the defect are aligned with the perfect cell's. The O is the hydroxyl's, or at a vacancy the one within 4 Å whose level the vacancy changes most, up or down. It's compared with the O at the same site of the perfect film. A film's spectrum would be the mean over all its O. In, Ga and Zn count as bonded to O within 2.65, 2.35 and 2.5 Å, and to H within 2.45, 2.2 and 2.25, and H to O within 1.3. At three sites in r²SCAN with a whole hole, a 3×3×3 mesh in place of the four k-points changed the cross-section by 1% on average, and moved the edge and peaks by at most 0.1 eV, though a faint peak can come or go. No larger cell was tried, and no second code has repeated a spectrum. Six measured peaks of crystalline β-Ga₂O₃, In₂O₃ and Mg(OH)₂ were compared with our nearest ones. On the scale that we had fixed beforehand, from the highest peaks of ZnO and MgO, r²SCAN's with a whole hole were 1.0 eV off on average, or 30% of the peaks' spacing, which misses our bar of 15%. That matched different peaks of MgO, so after seeing the spectra we set the scale here on ZnO alone. On it the miss is 0.5 eV (15%) with a whole hole in either functional, which is no fresh test. Half a hole does as well on the oxides, but gives no separate first peak in the hydroxide. The heights weren't checked, and we found no measured spectrum of a film like these or of a defect. Sites with no such form, which can be most of them, give no value. Two sites that lead to one form count once, and a quantity is over those that have it in all its methods. The methods share their atoms, so they can agree on a difference that is only the sample's scatter."], "members": [{"member": "In:Ga:Zn = 1:0:0, cooled at 30 K/ps", "note": "Over 29 values, with a standard error of about 0.07. In 10, the form leaves a lasting rearrangement of the film. In 1, the form relaxes to another structure in HSE06. In 2, the form lies over another that a wider search found at its site.", "r²SCAN, whole hole": 531.21, "r²SCAN, half a hole": 531.05, "LAK, whole hole": 531.13}, {"member": "In:Ga:Zn = 3:1:0, cooled at 10 K/ps", "note": "Over 35 values, with a standard error of about 0.08. In 14, the form leaves a lasting rearrangement of the film. In 8, the form lies over another that a wider search found at its site. In 2, the form relaxes to another structure in HSE06.", "r²SCAN, whole hole": 531.68, "r²SCAN, half a hole": 531.54, "LAK, whole hole": 531.6}, {"member": "In:Ga:Zn = 2:1:0, cooled at 10 K/ps", "note": "Over 35 values, with a standard error of about 0.09. In 12, the form leaves a lasting rearrangement of the film. In 2, the form relaxes to another structure in HSE06. In 9, the form lies over another that a wider search found at its site.", "r²SCAN, whole hole": 531.71, "r²SCAN, half a hole": 531.61, "LAK, whole hole": 531.64}, {"member": "In:Ga:Zn = 1:1:0, cooled at 10 K/ps", "note": "Over 38 values, with a standard error of about 0.09. In 12, the form leaves a lasting rearrangement of the film. In 12, the form lies over another that a wider search found at its site. In 1, the form relaxes to another structure in HSE06.", "r²SCAN, whole hole": 531.87, "r²SCAN, half a hole": 531.76, "LAK, whole hole": 531.8}, {"member": "In:Ga:Zn = 1:2:0, cooled at 10 K/ps", "note": "Over 37 values, with a standard error of about 0.10. In 16, the form leaves a lasting rearrangement of the film. In 12, the form lies over another that a wider search found at its site.", "r²SCAN, whole hole": 532.25, "r²SCAN, half a hole": 532.24, "LAK, whole hole": 532.18}, {"member": "In:Ga:Zn = 1:5:0, cooled at 10 K/ps", "note": "Over 38 values, with a standard error of about 0.10. In 9, the form lies over another that a wider search found at its site. In 20, the form leaves a lasting rearrangement of the film. In 2, the form relaxes to another structure in HSE06.", "r²SCAN, whole hole": 532.44, "r²SCAN, half a hole": 532.46, "LAK, whole hole": 532.34}, {"member": "In:Ga:Zn = 0:1:0, cooled at 10 K/ps", "note": "Over 39 values, with a standard error of about 0.09. In 10, the form lies over another that a wider search found at its site. In 15, the form leaves a lasting rearrangement of the film. In 2, the form relaxes to another structure in HSE06.", "r²SCAN, whole hole": 532.61, "r²SCAN, half a hole": 532.68, "LAK, whole hole": 532.53}], "agreement": {"margin": 0.14, "all methods": {"on_each_member's_sign": {"agree": 7, "disagree": 0}, "on_each_pair's_order": {"agree": 20, "disagree": 0, "too_close_to_tell": 1}}, "r²SCAN, half a hole against r²SCAN, whole hole": {"on_each_member's_sign": {"agree": 7, "disagree": 0}, "on_each_pair's_order": {"agree": 20, "disagree": 0, "too_close_to_tell": 1}, "mean_difference": -0.0614, "mean_absolute_difference_as_percent_of_the_mean_size": 0.0, "mean_absolute_difference_in_changes_between_members_as_percent_of_their_mean_size": 17.7}, "LAK, whole hole against r²SCAN, whole hole": {"on_each_member's_sign": {"agree": 7, "disagree": 0}, "on_each_pair's_order": {"agree": 20, "disagree": 0, "too_close_to_tell": 1}, "mean_difference": -0.0786, "mean_absolute_difference_as_percent_of_the_mean_size": 0.0, "mean_absolute_difference_in_changes_between_members_as_percent_of_their_mean_size": 1.9}}}, {"quantity": "the mean over a film of the edge of the most changed O within 4 Å at charge 0, in eV", "methods_and_checks": ["Plane-wave PAW DFT in VASP 6.6.1, with the potentials In_d, Ga_d_GW, Zn, O and H, at 450 eV, in a periodic amorphous cell of about 72 metal atoms, made self-consistent at the one k-point (¼, ¼, ¼). Each run begins with a rough one in PBEsol, which in a charged cell gives a BRMIX warning, as it starts from neutral atoms. Every run is a single point at a structure that r²SCAN relaxed in our DFT code, in a cell that a learned potential had quenched. A defect's structure is a minimum from a search about one site. It needn't be the lowest there, nor its charge the stable one. The cell has one defect for about 100 O, and a uniform background cancels any charge. Its O are matched to the perfect film's by the least movement, which also names any vacant site, and a distance from the defect is from the nearest of that site and its H. The O K edge is the absorption of X-rays by one O's 1s electron, in the dipole approximation, as the mean of three polarisations. The cell is made self-consistent, without spin, with a whole 1s electron or half of one taken from that O and from the cell, in the meta-GGA r²SCAN or LAK. With that density held, the empty levels are found at four special k-points. A line's energy is its level, plus the cost in total energy of the whole hole in the same functional, plus one constant for each method, which puts crystalline ZnO's highest peak at 537.6 eV, the median of seven published spectra, which span 1.1 eV. Lines are Gaussians, 1 eV wide at half height, and there are no vibrations or excitations of a second electron. Everything is for 528 to 548 eV. The edge is where the cross-section first reaches 0.25 Mb, the mean energy is weighted by it, and a peak is a maximum that stands out by 3% of the highest. An initial-state shift is the depth of r²SCAN's 1s level with no hole, less the mean in the perfect cell. For that, the levels of the half of the atoms that lie furthest from the defect are aligned with the perfect cell's. The O is the hydroxyl's, or at a vacancy the one within 4 Å whose level the vacancy changes most, up or down. It's compared with the O at the same site of the perfect film. A film's spectrum would be the mean over all its O. In, Ga and Zn count as bonded to O within 2.65, 2.35 and 2.5 Å, and to H within 2.45, 2.2 and 2.25, and H to O within 1.3. At three sites in r²SCAN with a whole hole, a 3×3×3 mesh in place of the four k-points changed the cross-section by 1% on average, and moved the edge and peaks by at most 0.1 eV, though a faint peak can come or go. No larger cell was tried, and no second code has repeated a spectrum. Six measured peaks of crystalline β-Ga₂O₃, In₂O₃ and Mg(OH)₂ were compared with our nearest ones. On the scale that we had fixed beforehand, from the highest peaks of ZnO and MgO, r²SCAN's with a whole hole were 1.0 eV off on average, or 30% of the peaks' spacing, which misses our bar of 15%. That matched different peaks of MgO, so after seeing the spectra we set the scale here on ZnO alone. On it the miss is 0.5 eV (15%) with a whole hole in either functional, which is no fresh test. Half a hole does as well on the oxides, but gives no separate first peak in the hydroxide. The heights weren't checked, and we found no measured spectrum of a film like these or of a defect. Sites with no such form, which can be most of them, give no value. Two sites that lead to one form count once, and a quantity is over those that have it in all its methods. The methods share their atoms, so they can agree on a difference that is only the sample's scatter."], "members": [{"member": "In:Ga:Zn = 1:0:0, cooled at 30 K/ps", "note": "Over 21 values, with a standard error of about 0.07. In 15, the form is shallow in r²SCAN, and may ionise in a larger cell. In 5, the form relaxes to another structure in HSE06. In 4, the form leaves a lasting rearrangement of the film.", "r²SCAN, whole hole": 531.09, "r²SCAN, half a hole": 530.84, "LAK, whole hole": 531.03}, {"member": "In:Ga:Zn = 3:1:0, cooled at 10 K/ps", "note": "Over 28 values, with a standard error of about 0.10. In 12, the form is shallow in r²SCAN, and may ionise in a larger cell. In 2, the form leaves a lasting rearrangement of the film. In 2, the form relaxes to another structure in HSE06.", "r²SCAN, whole hole": 531.4, "r²SCAN, half a hole": 531.19, "LAK, whole hole": 531.37}, {"member": "In:Ga:Zn = 2:1:0, cooled at 10 K/ps", "note": "Over 29 values, with a standard error of about 0.09. In 5, the form leaves a lasting rearrangement of the film. In 8, the form is shallow in r²SCAN, and may ionise in a larger cell. In 2, the form relaxes to another structure in HSE06.", "r²SCAN, whole hole": 531.61, "r²SCAN, half a hole": 531.45, "LAK, whole hole": 531.57}, {"member": "In:Ga:Zn = 1:1:0, cooled at 10 K/ps", "note": "Over 32 values, with a standard error of about 0.11. In 1, the form is shallow in r²SCAN, and may ionise in a larger cell. In 4, the form leaves a lasting rearrangement of the film. In 1, the form relaxes to another structure in HSE06.", "r²SCAN, whole hole": 531.7, "r²SCAN, half a hole": 531.59, "LAK, whole hole": 531.65}, {"member": "In:Ga:Zn = 1:2:0, cooled at 10 K/ps", "note": "Over 33 values, with a standard error of about 0.11. In 4, the form leaves a lasting rearrangement of the film. In 1, the form is shallow in r²SCAN, and may ionise in a larger cell.", "r²SCAN, whole hole": 531.94, "r²SCAN, half a hole": 531.88, "LAK, whole hole": 531.89}, {"member": "In:Ga:Zn = 1:5:0, cooled at 10 K/ps", "note": "Over 32 values, with a standard error of about 0.09. In 6, the form leaves a lasting rearrangement of the film.", "r²SCAN, whole hole": 532.08, "r²SCAN, half a hole": 532.08, "LAK, whole hole": 532.02}, {"member": "In:Ga:Zn = 0:1:0, cooled at 10 K/ps", "note": "Over 33 values, with a standard error of about 0.08. In 6, the form leaves a lasting rearrangement of the film. In 1, the form lies over another that a wider search found at its site.", "r²SCAN, whole hole": 532.54, "r²SCAN, half a hole": 532.59, "LAK, whole hole": 532.48}], "agreement": {"margin": 0.16, "all methods": {"on_each_member's_sign": {"agree": 7, "disagree": 0}, "on_each_pair's_order": {"agree": 19, "disagree": 0, "too_close_to_tell": 2}}, "r²SCAN, half a hole against r²SCAN, whole hole": {"on_each_member's_sign": {"agree": 7, "disagree": 0}, "on_each_pair's_order": {"agree": 19, "disagree": 0, "too_close_to_tell": 2}, "mean_difference": -0.106, "mean_absolute_difference_as_percent_of_the_mean_size": 0.0, "mean_absolute_difference_in_changes_between_members_as_percent_of_their_mean_size": 23.5}, "LAK, whole hole against r²SCAN, whole hole": {"on_each_member's_sign": {"agree": 7, "disagree": 0}, "on_each_pair's_order": {"agree": 19, "disagree": 0, "too_close_to_tell": 2}, "mean_difference": -0.05, "mean_absolute_difference_as_percent_of_the_mean_size": 0.0, "mean_absolute_difference_in_changes_between_members_as_percent_of_their_mean_size": 2.3}}}, {"quantity": "the mean over a film of the mean energy of the most changed O within 4 Å at charge +2, in eV", "methods_and_checks": ["Plane-wave PAW DFT in VASP 6.6.1, with the potentials In_d, Ga_d_GW, Zn, O and H, at 450 eV, in a periodic amorphous cell of about 72 metal atoms, made self-consistent at the one k-point (¼, ¼, ¼). Each run begins with a rough one in PBEsol, which in a charged cell gives a BRMIX warning, as it starts from neutral atoms. Every run is a single point at a structure that r²SCAN relaxed in our DFT code, in a cell that a learned potential had quenched. A defect's structure is a minimum from a search about one site. It needn't be the lowest there, nor its charge the stable one. The cell has one defect for about 100 O, and a uniform background cancels any charge. Its O are matched to the perfect film's by the least movement, which also names any vacant site, and a distance from the defect is from the nearest of that site and its H. The O K edge is the absorption of X-rays by one O's 1s electron, in the dipole approximation, as the mean of three polarisations. The cell is made self-consistent, without spin, with a whole 1s electron or half of one taken from that O and from the cell, in the meta-GGA r²SCAN or LAK. With that density held, the empty levels are found at four special k-points. A line's energy is its level, plus the cost in total energy of the whole hole in the same functional, plus one constant for each method, which puts crystalline ZnO's highest peak at 537.6 eV, the median of seven published spectra, which span 1.1 eV. Lines are Gaussians, 1 eV wide at half height, and there are no vibrations or excitations of a second electron. Everything is for 528 to 548 eV. The edge is where the cross-section first reaches 0.25 Mb, the mean energy is weighted by it, and a peak is a maximum that stands out by 3% of the highest. An initial-state shift is the depth of r²SCAN's 1s level with no hole, less the mean in the perfect cell. For that, the levels of the half of the atoms that lie furthest from the defect are aligned with the perfect cell's. The O is the hydroxyl's, or at a vacancy the one within 4 Å whose level the vacancy changes most, up or down. It's compared with the O at the same site of the perfect film. A film's spectrum would be the mean over all its O. In, Ga and Zn count as bonded to O within 2.65, 2.35 and 2.5 Å, and to H within 2.45, 2.2 and 2.25, and H to O within 1.3. At three sites in r²SCAN with a whole hole, a 3×3×3 mesh in place of the four k-points changed the cross-section by 1% on average, and moved the edge and peaks by at most 0.1 eV, though a faint peak can come or go. No larger cell was tried, and no second code has repeated a spectrum. Six measured peaks of crystalline β-Ga₂O₃, In₂O₃ and Mg(OH)₂ were compared with our nearest ones. On the scale that we had fixed beforehand, from the highest peaks of ZnO and MgO, r²SCAN's with a whole hole were 1.0 eV off on average, or 30% of the peaks' spacing, which misses our bar of 15%. That matched different peaks of MgO, so after seeing the spectra we set the scale here on ZnO alone. On it the miss is 0.5 eV (15%) with a whole hole in either functional, which is no fresh test. Half a hole does as well on the oxides, but gives no separate first peak in the hydroxide. The heights weren't checked, and we found no measured spectrum of a film like these or of a defect. Sites with no such form, which can be most of them, give no value. Two sites that lead to one form count once, and a quantity is over those that have it in all its methods. The methods share their atoms, so they can agree on a difference that is only the sample's scatter."], "members": [{"member": "In:Ga:Zn = 1:0:0, cooled at 30 K/ps", "note": "Over 29 values, with a standard error of about 0.04. In 10, the form leaves a lasting rearrangement of the film. In 1, the form relaxes to another structure in HSE06. In 2, the form lies over another that a wider search found at its site.", "r²SCAN, whole hole": 538.16, "r²SCAN, half a hole": 538.21, "LAK, whole hole": 538.12}, {"member": "In:Ga:Zn = 3:1:0, cooled at 10 K/ps", "note": "Over 35 values, with a standard error of about 0.05. In 14, the form leaves a lasting rearrangement of the film. In 8, the form lies over another that a wider search found at its site. In 2, the form relaxes to another structure in HSE06.", "r²SCAN, whole hole": 538.31, "r²SCAN, half a hole": 538.47, "LAK, whole hole": 538.29}, {"member": "In:Ga:Zn = 2:1:0, cooled at 10 K/ps", "note": "Over 35 values, with a standard error of about 0.05. In 12, the form leaves a lasting rearrangement of the film. In 2, the form relaxes to another structure in HSE06. In 9, the form lies over another that a wider search found at its site.", "r²SCAN, whole hole": 538.49, "r²SCAN, half a hole": 538.67, "LAK, whole hole": 538.46}, {"member": "In:Ga:Zn = 1:1:0, cooled at 10 K/ps", "note": "Over 38 values, with a standard error of about 0.05. In 12, the form leaves a lasting rearrangement of the film. In 12, the form lies over another that a wider search found at its site. In 1, the form relaxes to another structure in HSE06.", "r²SCAN, whole hole": 538.47, "r²SCAN, half a hole": 538.7, "LAK, whole hole": 538.43}, {"member": "In:Ga:Zn = 1:2:0, cooled at 10 K/ps", "note": "Over 37 values, with a standard error of about 0.05. In 16, the form leaves a lasting rearrangement of the film. In 12, the form lies over another that a wider search found at its site.", "r²SCAN, whole hole": 538.63, "r²SCAN, half a hole": 538.96, "LAK, whole hole": 538.6}, {"member": "In:Ga:Zn = 1:5:0, cooled at 10 K/ps", "note": "Over 38 values, with a standard error of about 0.04. In 9, the form lies over another that a wider search found at its site. In 20, the form leaves a lasting rearrangement of the film. In 2, the form relaxes to another structure in HSE06.", "r²SCAN, whole hole": 538.61, "r²SCAN, half a hole": 539.0, "LAK, whole hole": 538.56}, {"member": "In:Ga:Zn = 0:1:0, cooled at 10 K/ps", "note": "Over 39 values, with a standard error of about 0.04. In 10, the form lies over another that a wider search found at its site. In 15, the form leaves a lasting rearrangement of the film. In 2, the form relaxes to another structure in HSE06.", "r²SCAN, whole hole": 538.75, "r²SCAN, half a hole": 539.18, "LAK, whole hole": 538.71}], "agreement": {"margin": 0.07, "all methods": {"on_each_member's_sign": {"agree": 7, "disagree": 0}, "on_each_pair's_order": {"agree": 19, "disagree": 0, "too_close_to_tell": 2}}, "r²SCAN, half a hole against r²SCAN, whole hole": {"on_each_member's_sign": {"agree": 7, "disagree": 0}, "on_each_pair's_order": {"agree": 19, "disagree": 0, "too_close_to_tell": 2}, "mean_difference": 0.253, "mean_absolute_difference_as_percent_of_the_mean_size": 0.0, "mean_absolute_difference_in_changes_between_members_as_percent_of_their_mean_size": 68.6}, "LAK, whole hole against r²SCAN, whole hole": {"on_each_member's_sign": {"agree": 7, "disagree": 0}, "on_each_pair's_order": {"agree": 19, "disagree": 0, "too_close_to_tell": 2}, "mean_difference": -0.0357, "mean_absolute_difference_as_percent_of_the_mean_size": 0.0, "mean_absolute_difference_in_changes_between_members_as_percent_of_their_mean_size": 4.7}}}, {"quantity": "the mean over a film of the mean energy of the most changed O within 4 Å at charge 0, in eV", "methods_and_checks": ["Plane-wave PAW DFT in VASP 6.6.1, with the potentials In_d, Ga_d_GW, Zn, O and H, at 450 eV, in a periodic amorphous cell of about 72 metal atoms, made self-consistent at the one k-point (¼, ¼, ¼). Each run begins with a rough one in PBEsol, which in a charged cell gives a BRMIX warning, as it starts from neutral atoms. Every run is a single point at a structure that r²SCAN relaxed in our DFT code, in a cell that a learned potential had quenched. A defect's structure is a minimum from a search about one site. It needn't be the lowest there, nor its charge the stable one. The cell has one defect for about 100 O, and a uniform background cancels any charge. Its O are matched to the perfect film's by the least movement, which also names any vacant site, and a distance from the defect is from the nearest of that site and its H. The O K edge is the absorption of X-rays by one O's 1s electron, in the dipole approximation, as the mean of three polarisations. The cell is made self-consistent, without spin, with a whole 1s electron or half of one taken from that O and from the cell, in the meta-GGA r²SCAN or LAK. With that density held, the empty levels are found at four special k-points. A line's energy is its level, plus the cost in total energy of the whole hole in the same functional, plus one constant for each method, which puts crystalline ZnO's highest peak at 537.6 eV, the median of seven published spectra, which span 1.1 eV. Lines are Gaussians, 1 eV wide at half height, and there are no vibrations or excitations of a second electron. Everything is for 528 to 548 eV. The edge is where the cross-section first reaches 0.25 Mb, the mean energy is weighted by it, and a peak is a maximum that stands out by 3% of the highest. An initial-state shift is the depth of r²SCAN's 1s level with no hole, less the mean in the perfect cell. For that, the levels of the half of the atoms that lie furthest from the defect are aligned with the perfect cell's. The O is the hydroxyl's, or at a vacancy the one within 4 Å whose level the vacancy changes most, up or down. It's compared with the O at the same site of the perfect film. A film's spectrum would be the mean over all its O. In, Ga and Zn count as bonded to O within 2.65, 2.35 and 2.5 Å, and to H within 2.45, 2.2 and 2.25, and H to O within 1.3. At three sites in r²SCAN with a whole hole, a 3×3×3 mesh in place of the four k-points changed the cross-section by 1% on average, and moved the edge and peaks by at most 0.1 eV, though a faint peak can come or go. No larger cell was tried, and no second code has repeated a spectrum. Six measured peaks of crystalline β-Ga₂O₃, In₂O₃ and Mg(OH)₂ were compared with our nearest ones. On the scale that we had fixed beforehand, from the highest peaks of ZnO and MgO, r²SCAN's with a whole hole were 1.0 eV off on average, or 30% of the peaks' spacing, which misses our bar of 15%. That matched different peaks of MgO, so after seeing the spectra we set the scale here on ZnO alone. On it the miss is 0.5 eV (15%) with a whole hole in either functional, which is no fresh test. Half a hole does as well on the oxides, but gives no separate first peak in the hydroxide. The heights weren't checked, and we found no measured spectrum of a film like these or of a defect. Sites with no such form, which can be most of them, give no value. Two sites that lead to one form count once, and a quantity is over those that have it in all its methods. The methods share their atoms, so they can agree on a difference that is only the sample's scatter."], "members": [{"member": "In:Ga:Zn = 1:0:0, cooled at 30 K/ps", "note": "Over 21 values, with a standard error of about 0.06. In 15, the form is shallow in r²SCAN, and may ionise in a larger cell. In 5, the form relaxes to another structure in HSE06. In 4, the form leaves a lasting rearrangement of the film.", "r²SCAN, whole hole": 538.14, "r²SCAN, half a hole": 538.14, "LAK, whole hole": 538.14}, {"member": "In:Ga:Zn = 3:1:0, cooled at 10 K/ps", "note": "Over 28 values, with a standard error of about 0.07. In 12, the form is shallow in r²SCAN, and may ionise in a larger cell. In 2, the form leaves a lasting rearrangement of the film. In 2, the form relaxes to another structure in HSE06.", "r²SCAN, whole hole": 538.32, "r²SCAN, half a hole": 538.41, "LAK, whole hole": 538.31}, {"member": "In:Ga:Zn = 2:1:0, cooled at 10 K/ps", "note": "Over 29 values, with a standard error of about 0.06. In 5, the form leaves a lasting rearrangement of the film. In 8, the form is shallow in r²SCAN, and may ionise in a larger cell. In 2, the form relaxes to another structure in HSE06.", "r²SCAN, whole hole": 538.43, "r²SCAN, half a hole": 538.56, "LAK, whole hole": 538.41}, {"member": "In:Ga:Zn = 1:1:0, cooled at 10 K/ps", "note": "Over 32 values, with a standard error of about 0.06. In 1, the form is shallow in r²SCAN, and may ionise in a larger cell. In 4, the form leaves a lasting rearrangement of the film. In 1, the form relaxes to another structure in HSE06.", "r²SCAN, whole hole": 538.52, "r²SCAN, half a hole": 538.71, "LAK, whole hole": 538.5}, {"member": "In:Ga:Zn = 1:2:0, cooled at 10 K/ps", "note": "Over 33 values, with a standard error of about 0.05. In 4, the form leaves a lasting rearrangement of the film. In 1, the form is shallow in r²SCAN, and may ionise in a larger cell.", "r²SCAN, whole hole": 538.65, "r²SCAN, half a hole": 538.92, "LAK, whole hole": 538.63}, {"member": "In:Ga:Zn = 1:5:0, cooled at 10 K/ps", "note": "Over 32 values, with a standard error of about 0.05. In 6, the form leaves a lasting rearrangement of the film.", "r²SCAN, whole hole": 538.76, "r²SCAN, half a hole": 539.08, "LAK, whole hole": 538.74}, {"member": "In:Ga:Zn = 0:1:0, cooled at 10 K/ps", "note": "Over 33 values, with a standard error of about 0.05. In 6, the form leaves a lasting rearrangement of the film. In 1, the form lies over another that a wider search found at its site.", "r²SCAN, whole hole": 538.79, "r²SCAN, half a hole": 539.19, "LAK, whole hole": 538.76}], "agreement": {"margin": 0.1, "all methods": {"on_each_member's_sign": {"agree": 7, "disagree": 0}, "on_each_pair's_order": {"agree": 18, "disagree": 0, "too_close_to_tell": 3}}, "r²SCAN, half a hole against r²SCAN, whole hole": {"on_each_member's_sign": {"agree": 7, "disagree": 0}, "on_each_pair's_order": {"agree": 19, "disagree": 0, "too_close_to_tell": 2}, "mean_difference": 0.2, "mean_absolute_difference_as_percent_of_the_mean_size": 0.0, "mean_absolute_difference_in_changes_between_members_as_percent_of_their_mean_size": 59.0}, "LAK, whole hole against r²SCAN, whole hole": {"on_each_member's_sign": {"agree": 7, "disagree": 0}, "on_each_pair's_order": {"agree": 18, "disagree": 0, "too_close_to_tell": 3}, "mean_difference": -0.0171, "mean_absolute_difference_as_percent_of_the_mean_size": 0.0, "mean_absolute_difference_in_changes_between_members_as_percent_of_their_mean_size": 3.6}}}]}